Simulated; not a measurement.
{"formula": "MgCd3O4", "space_group": "P-43m", "property": "point defect", "of": {"defect": "Cd vacancy"}, "method": {"name": "r²SCAN supercell at one k-point, searched from several starting structures in PBEsol, corrected for its size, and set against HSE06's band edges", "program": "VASP 6.6.1, with our DFT code for the band edges and the permittivity, and pydefect 0.10.1 for the correction"}, "notes": ["The remaining notes are on the crystal's structure and ground state.", "The gap of an oxide of Zn, Cd, In or tetravalent Sn in r²SCAN is often half the real one."], "caution": "Some of these results are doubtful; see the notes after them.", "values": {"host_band_gap_eV": 1.83, "stable_charges": null, "transition_levels": [{"charges": "+3/+2", "above_valence_band_eV": null, "below_conduction_band_eV": null}, {"charges": "+2/+1", "above_valence_band_eV": null, "below_conduction_band_eV": null}, {"charges": "+1/0", "above_valence_band_eV": null, "below_conduction_band_eV": null}, {"charges": "0/-1", "above_valence_band_eV": null, "below_conduction_band_eV": null}, {"charges": "-1/-2", "above_valence_band_eV": 1.59, "below_conduction_band_eV": 0.24}], "formation_energy_with_fermi_level_at_valence_band_top_eV": {"+4": 2.98, "+3": null, "+2": null, "+1": 3.94, "0": null, "-1": 5.52, "-2": 7.11}, "formation_energy_with_fermi_level_in_mid_gap_eV": null, "growth_for_these_energies": {"favours_the_defect": "most", "chemical_potentials_from_elements_at_0_K_eV": {"Cd": -1.41}, "in_equilibrium_with": ["the phases into which the crystal would decompose, in its place", "O₂ gas at 1000 K and 1 bar", "solid CdO from the Materials Project"]}, "opposite_growth": {"chemical_potentials_from_elements_at_0_K_eV": {"Cd": 0.0}, "in_equilibrium_with": ["the phases into which the crystal would decompose, in its place", "elemental Cd"], "adds_to_formation_energy_eV": 1.41}, "unpaired_electrons": {"+3": 1, "+2": 2, "+1": 1, "0": 0, "-1": 1, "-2": 0}}, "structure": {"cell": {"a": 4.938}, "sites": [["Mg", "1a", 0, 0, 0], ["Cd", "3c", 0, 0.5, 0.5], ["O", "4e", 0.2315, 0.2315, 0.2315]], "relaxed_in": "r²SCAN", "starting_structure": "a calculated one from the Alexandria database"}, "ground_state": {"method": "r²SCAN", "program": "our DFT code", "energy_above_hull_meV_per_atom": 110, "magnetic_order": "none"}, "notes_on_the_results": {"notes": ["Charges from +4 to −2 were calculated, in a supercell of 64 atoms whose images lie 9.9 Å apart. There, at one mean-value k-point, away from Γ, VASP relaxed 33 defect structures with PBEsol, and then, with r²SCAN, the best at each charge that the defect held. A relaxation stops, often at its first step in the second functional, once it is predicted to gain under 4 meV more in the first or 8 meV in the second, and that gain is counted. One that runs out of steps may have up to 50 meV left. The size correction (after Kumagai and Oba) uses a static permittivity of 9.4.", "Aligned by the mean electrostatic potential, HSE06's valence-band top lies 0.70 eV below r²SCAN's, and its conduction-band bottom 0.27 eV above r²SCAN's, whose gap is 0.85 eV with the supercell's settings. Unless it is said below, a deep level stays put while those edges move, so its depth changes by that edge's shift.", "It isn't clear whether one of its orbitals shifts with a band edge from r²SCAN to HSE06, which leaves its donor level, its acceptor level, its level (+3/+2) and its level (+2/+1) unsettled.", "At a charge of −2, its 4 nearest O (at first 2.20 Å away) move about 0.15 Å outwards. At a charge of −1, with one unpaired electron and 75% of the atoms' spin on four O, its 4 nearest O (at first 2.20 Å away) move about 0.2 Å outwards. At a charge of +1, with one unpaired electron and 90% of the atoms' spin on two O, one O atom nearby moves 1.1 Å, and then has 1 O at 1.35 Å, while one other O atom moves 1.1 Å. At a charge of +2, with two unpaired electrons and 84% of the atoms' spin on four O, one O atom nearby moves 1.1 Å, and then has 1 O at 1.35 Å, while one other O atom moves 1.1 Å. At a charge of +3, with one unpaired electron and 59% of the atoms' spin on one O, one O atom nearby moves 2.5 Å, into the empty site, and then has 2 O at 1.46 Å.", "At a charge of +4 it or the atoms near it can rearrange, but the best such structure that was found misses being stable by 0.14 eV where it comes nearest: one O atom nearby moves 2.1 Å, into the empty site, and then has 2 O at 1.41 to 1.49 Å, while one other O atom moves 2.1 Å towards the site, and 4 atoms have between them formed 3 O–O bonds of 1.41 to 1.51 Å.", "These energies put the crystal 110 meV per atom above its competing phases of other formulas, so it is taken as level with them, which narrows the chemical potentials' range or fixes them.", "At a charge of +2 the defect can capture an electron from the conduction-band bottom, which frees 1.09 eV. Its luminescence isn't settled, since its level (+2/+1) turns on whether one of its orbitals moves with a band edge, which is in doubt, so these numbers are only for information. The atoms then move, by 2.8 amu^½ Å in mass-weighted distance, and give 0.29 eV to phonons, so the emission peaks at 0.81 eV. Of that relaxation, 0.14 eV is the correction for the cell's size, mostly for the ions' polarisation beyond it. The motion and its forces are only those within the cell. By the forces that set off that motion, the phonons' mean energy is 48 meV, and so the Huang–Rhys factor is 5.9. That makes the band 0.28 eV wide at half its height in the cold, and 0.32 eV at 300 K. The two states' parabolas cross 0.57 eV up, which is the classical barrier to capture without light. Any error in HSE06's gap passes into these energies.", "At a charge of 0 or above, the vacancy's holes can bond the anions around it in many ways. So further starting structures brought those anions together, or moved one towards the empty site. The most promising new structures, if any, were also relaxed in r²SCAN, and count where it finds them clearly lower. A still lower one isn't ruled out. That near the conduction-band bottom, and at so high a charge, (−1/−2) may not lie in the gap at all, given the error of the correction for the cell's size.", "The closed shell at a charge of 0 came out unstable beside a stable open one, from whose structure it wasn't started. So a lower form or spin of it may have been missed, and its energy and levels aren't settled. That charge may be the lowest in mid-gap, so the energy there isn't settled.", "These numbers aren't settled, and are only for information. The charges that came out stable are +3, +2, +1, −1 and −2. With the Fermi level at the valence-band top, the formation energy came out at 2.83 eV at a charge of +3, 3.21 eV at +2 and 5.12 eV at 0. Counted from the valence-band top, the runs put the level (+3/+2) at 0.37 eV, the level (+2/+1) at 0.73 eV and the level (+1/−1) at 0.79 eV. In mid-gap the formation energy came out at 4.60 eV.", "O₂ is taken as no richer than at 1000 K and 1 bar, and all else is at 0 K. No growth is in equilibrium with so unstable a crystal. Its own atoms' chemical potentials are on average 0.11 eV higher than those that are used, and one element's may be many times that, which would shift the formation energies, but not the levels.", "The size correction reaches 2.3 eV, so the energy at a charge of +4 is less sure. The level (−1/−2) lies inside r²SCAN's own conduction band, and would leave the gap if it moved with that edge to HSE06's. Its structure at a charge of 0 isn't described here, and may differ by bonds that are broken or made. Each charge's spin was chosen at a k-point that splits degenerate levels, and in PBEsol unless another came close there, so a higher one may be the true one. Only the nearest neighbours are listed, so longer bonds may be left out.", "The remaining notes are on the crystal's structure and ground state.", "Another structure of this formula, one built by analogy with a form of CaCd₃O₄, in space group Cmmm, lies 49 meV per atom below the crystal."], "on_the_method": {"known_error": "This sort of defect wasn't checked systematically, but donors' levels deeper than 0.1 eV were 0.4 eV from measured ones on average, and anion vacancies' 0.6 eV; formation energies were 0.5 eV off for Schottky and Frenkel pairs, nearly all in halides, and a like calculation of neutral oxygen vacancies was 0.8 eV off."}}, "run_times": {"this_property": ["Our DFT code, r²SCAN single point (8 atoms, 5×5×5 k-mesh): 4 s on 4 vCPUs (AMD EPYC 9R45).", "Our DFT code, HSE06 single point (8 atoms, 128 k-points): 15 s on 16 vCPUs (AMD EPYC).", "Our DFT code, HSE06 single point with band energies (8 atoms, 128 k-points, bands at 1 k-point): 24 s on 16 vCPUs (AMD EPYC).", "Our DFT code, r²SCAN single point with band energies (8 atoms, 256 k-points, bands at 4 k-points): 8 s on 4 vCPUs (AMD EPYC).", "Our DFT code, r²SCAN DFPT Γ-point phonons, permittivity and Born charges with their ground state (8 atoms, 256 k-points, further k-points of its own for the field's response): 47 s on 16 vCPUs (AMD EPYC).", "pydefect, finite-size charge corrections, 41 runs: 2 to 4 s each on 4 vCPUs, summing to 95 s.", "Its runs, timed or not, include those on the perfect crystal, and any on an element, but not those behind its hull of competing phases."]}}